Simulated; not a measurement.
{"formula": "In2(CN2)3", "space_group": "R-3c", "property": "large polarons", "method": {"name": "r²SCAN, by Fröhlich's model and Feynman's solution of it, from the band masses, the Born charges and the vibrations at Γ", "program": "dft", "known_error": "In our tests on six simple semiconductors and halides, the electrons' coupling lay within 20% of the value that follows from measurements in five (listed by Devreese, arXiv:cond-mat/0004497) and was half of it in CuCl (whose measured phonon we took from memory), and holes, edges of d or f bands and compounds of Pb, Bi or Po weren't tested."}, "notes": ["Spin–orbit coupling is left out. Where an edge is made of the levels of In, other than s levels, it can change that carrier's mass severalfold, and the other values change with the mass.", "Masses are in electron masses, at the polar phonons' energy from each band edge, and α is the Fröhlich coupling. The model leaves out short-range forces, which can trap a carrier whatever its α.", "Here k is in the reciprocal vectors of the cell that is given.", "The remaining notes are on the crystal's structure and ground state.", "The gap in r²SCAN is typically 20 to 30% too narrow, by our tests."], "caution": "Some of these results are doubtful; see the notes after them.", "values": {"electron_frohlich_coupling": 2.4, "electron_polaron_binding_meV": 134, "electron_polaron_mass_m_e": 1.3, "hole_frohlich_coupling": 5.45, "hole_polaron_binding_meV": 320, "hole_polaron_mass_m_e": null, "mean_longitudinal_polar_phonon_meV": 55}, "structure": {"cell": {"a": 6.094, "c": 28.914}, "sites": [["In", "12c", 0, 0, 0.1638], ["C", "18e", 0.303, 0, 0.25], ["N", "36f", 0.0047, 0.3987, 0.9574]], "relaxed_in": "r²SCAN", "starting_structure": "a calculated one from the Alexandria database"}, "ground_state": {"method": "r²SCAN", "program": "dft", "energy_above_hull_meV_per_atom": 0, "magnetic_order": "none"}, "notes_on_the_results": {"notes": ["ε∞ is 3.82 and ε₀ is 8.92, and 1/ε∞ − 1/ε₀, as a mean over directions, is 0.151. The longitudinal polar modes that screen most lie between 34 and 255 meV. One mean stands for them only roughly.", "Electrons, at Γ: the conductivity mass is 0.80, and α uses ⟨√m⟩² = 0.88. Summed over the polar modes, α is 2.40, and with a mean phonon of 54 meV the length √(ħ/2mω) is 8.9 Å. The polaron is bound by 134 meV, and its mass is 1.3. By direction and band, the masses run from about 0.44 to 1.4 or more, so one mass stands for them only roughly.", "Holes, at a point near k = (0.06, 0.06, 0): the conductivity mass is 3.8, and α uses ⟨√m⟩² = 4.5. Summed over the polar modes, α is 5.45, and with a mean phonon of 54 meV the length √(ħ/2mω) is 3.9 Å. The polaron is bound by 320 meV, and its mass is 25. With the band's anisotropy, the coupling is taken to add to the polaron's mass as α = 5.97 would in a round band. By direction and band, the masses run from about 2.1 to 9.2 or more, so one mass stands for them only roughly. The polaron's mass counts as no value, since at so strong a coupling it rises steeply with any error in α, and the carrier may trap itself."]}, "run_times": {"this_property": ["r²SCAN DFPT Γ-point phonons, permittivity and Born charges with their ground state (22 atoms, 49 k-points, further k-points of its own for the field's response): 2.1 min on 4 vCPUs (AMD EPYC).", "r²SCAN single point with band energies, 2 runs (22 atoms, 32 k-points): 6 s (bands at 56 k-points) and 15 s (bands at 197 k-points) on 16 vCPUs (AMD EPYC).", "r²SCAN single point with band energies (22 atoms, 32 k-points, bands at 1 k-point): 6 s on 4 vCPUs (AMD EPYC).", "Together these used 14 vCPU-minutes."]}}